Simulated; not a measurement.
{"formula": "Y6Cu2Ag", "space_group": "Immm", "property": "Bader charges", "method": {"name": "r²SCAN, with Bader's analysis of the density", "program": "our DFT code", "known_error": "In our tests on over 100 crystals, our DFT code's and VASP's mean charges of an element differed by 0.01 e in the median, and by about 0.3 e at most, in perchlorates, where our DFT code's match a calculation with all the electrons."}, "notes": ["Sites are numbered by element in the order of the structure's list, and are given only where an element's atoms differ by 0.05 e or more.", "A Bader charge is not an oxidation state: in a salt it's usually smaller, and in an alloy it also counts how the atoms share the space.", "Our own script averages the atoms' charges, and gives any maximum of the density on a bond between two like atoms of a non-metal or metalloid to those atoms.", "Electrons between the atoms, as in an electride, count as an atom's unless the density has a maximum there."], "values": {"mean_charges_e": {"Y": 1.06, "Cu": -1.93, "Ag": -2.51}, "charges_of_unlike_sites_e": {"Y1": 0.78, "Y2": 1.19, "Y3": 1.21, "Ag1": -2.66, "Ag2": -2.35}, "mean_basin_volumes_Å3": {"Y": 22.5, "Cu": 28.2, "Ag": 41.1}}, "structure": {"cell": {"a": 9.579, "b": 9.747, "c": 9.967}, "sites": [["Y", "8l", 0, 0.3099, 0.2431], ["Y", "8m", 0.1955, 0, 0.1742], ["Y", "8n", 0.2777, 0.3208, 0], ["Cu", "4g", 0, 0.1472, 0], ["Cu", "4i", 0, 0, 0.3812], ["Ag", "2b", 0, 0.5, 0.5], ["Ag", "2d", 0.5, 0, 0.5]], "relaxed_in": "r²SCAN", "starting_structure": "a calculated one from the Alexandria database"}, "ground_state": {"method": "r²SCAN", "program": "our DFT code", "energy_above_hull_meV_per_atom": 28, "magnetic_order": "none"}, "run_times": {"this_property": ["Our DFT code, r²SCAN single point with Bader charges (18 atoms, 192 k-points): 38 s on 16 vCPUs (AMD EPYC)."]}}